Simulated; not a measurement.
{"formula": "Y2O3", "space_group": "Ia-3", "property": "point defect", "of": {"defect": "Er on Y's site", "site": ["Y", "24d", 0.2826, 0, 0.25]}, "method": {"name": "DD-RSH-CAM supercell at one k-point, with the atoms relaxed from where r²SCAN left them after a search in PBEsol, and corrected for its size, with r²SCAN's changes of energy in a larger supercell of 160 atoms, with the 4f electrons of Er held in the core, as many as Er³⁺ has", "program": "VASP 6.6.1, with our DFT code for the band gap and the permittivities, and pydefect 0.10.1 for the correction", "known_error": "This sort of defect wasn't checked systematically, but donors' levels deeper than 0.1 eV were 0.4 eV from measured ones on average, and anion vacancies' 0.2 eV; any level at which the 4f shell of Er gains or loses an electron is missing, and so is any charge that needs one; those tests had no larger supercell and no relaxation in the hybrid. This method failed a later check on impurities of many sorts, though it would have passed without the cases in Ge. It missed 6 of 24 measured levels, and we allowed at most a fifth. With each missed one put at a band edge, it was off by 19% of the gap on average, and a guess of mid-gap by 28%. That leaves out 82 more, which it hadn't settled or hadn't been run for. Of the 17 in hosts other than Ge it missed 3, and was off by 14%, against that guess's 25%."}, "notes": ["An electron that might trap itself beside it wasn't sought. An element's sites are numbered in the order in which the structure lists them.", "The remaining notes are on the crystal's structure and ground state.", "The gap in r²SCAN is typically 20 to 30% too narrow, by our tests."], "caution": "Some of these results are doubtful; see the notes after them.", "structure": {"cell": {"a": 10.61}, "sites": [["Y", "8a", 0, 0, 0], ["Y", "24d", 0.2826, 0, 0.25], ["O", "48e", 0.0983, 0.1408, 0.6299]], "relaxed_in": "r²SCAN", "starting_structure": "a measured one from the Crystallography Open Database"}, "values": {"stable_charges": null, "transition_levels": null}, "ground_state": {"method": "r²SCAN", "program": "our DFT code", "energy_above_hull_meV_per_atom": 0, "magnetic_order": "none"}, "notes_on_the_results": {"notes": ["Charges from +2 to −2 were calculated, in a supercell of 80 atoms whose images lie 10.6 Å apart. There, at one mean-value k-point, away from Γ, VASP relaxed 46 defect structures with PBEsol, and then, with r²SCAN, the best at each charge that the defect held. A relaxation stops, often at its first step in the second functional, once it is predicted to gain under 4 meV more in the first or 8 meV in the second, and that gain is counted. One that runs out of steps may have up to 50 meV left. The size correction (after Kumagai and Oba) uses a static permittivity of 12.8. Each of two sites of Y had its own search through the charges. The numbers here are for the site Y2, on which the defect costs least in r²SCAN, to within 0.1 eV, in mid-gap.", "VASP then relaxed the perfect cell and five of the defect's structures in DD-RSH-CAM, on the same lattice. The perfect cell's atoms moved by up to 0.02 Å, which gained 0.07 eV, and the defect's structures were given the same moves beforehand. The valence-band top is the perfect cell's highest level, moved by r²SCAN's step from its k-point to the true top, and the gap of 7.1 eV is DD-RSH-CAM's by our DFT code. DD-RSH-CAM's share of exact exchange falls from 100% at short range to 27% at long range, which is the inverse of the crystal's electronic permittivity, and is half way between at 0.3 Å.", "With r²SCAN, VASP also relaxed the states that are stable or nearly so in a larger supercell, of 160 atoms whose images lie 15.0 Å apart, and corrected them likewise. That changed their energies by +0.07 eV at +2, 0.00 eV at +1, 0.00 eV at 0, −0.01 eV at −1 and +0.03 eV at −2. DD-RSH-CAM wasn't run in that cell, and its energies at those charges are given the same changes.", "Its levels in DD-RSH-CAM aren't settled, since not every run finished soundly.", "Counting from the valence-band top, the study from r²SCAN's energies, in HSE06's gap of 5.7 eV, has (+2/+1) unsettled at 0.16 eV; (+1/0) at 0.57 eV; (0/−1) at 5.50 eV. That puts (+1/0) 5.08 eV and (0/−1) 0.15 eV below HSE06's conduction-band bottom. That study's energy at a charge of +1 isn't plain r²SCAN's, whose self-interaction tends to spread a carrier. The trapped hole's energy is taken from its orbital, as calculated in the same structure without that carrier. Not all of that study's levels are settled.", "These further numbers aren't settled. By DD-RSH-CAM's own states, at +2 and 0, (+2/0) lies 1.57 eV above the valence-band top.", "This defect has settled charges or levels only in r²SCAN, so no other functional confirms them.", "Across a series of dopants on Y's site in this crystal, r²SCAN, HSE06 and DD-RSH-CAM mostly agree on the trend of the levels that all three give as values. Among 10 dopants, 11 pairs of those levels have the same charges and lie at least 5% of the gap apart in some functional, and all three put 9 of these pairs in the same order. That leaves out any level that one of them doesn't settle, on which they may agree less. On whether a dopant can turn positive, negative, both or neither anywhere in the gap, they agree for 6 of the 8 whose stable charges all three give.", "The remaining notes are on the crystal's structure and ground state.", "Only estimates put some other structures of this formula higher, so one may still be lower. They rest partly on a stored DFT result in ABINIT's r²SCAN, shifted by a fit to the scale of our DFT code's r²SCAN, and partly on structures that a learned potential relaxed, and DFT didn't."]}, "run_times": {"this_property": ["Our DFT code, r²SCAN DFPT permittivity and Born charges with their ground state (40 atoms, 3×3×3 k-mesh, further k-points of its own for the field's response): 73 s on 4 vCPUs (AMD EPYC 9R45).", "Our DFT code, RPA@r²SCAN dielectric matrix at one q-point with its ground state (40 atoms, 1 k-point, 2,492 empty bands, 100 eV screening cutoff): 53 s on 16 vCPUs (AMD EPYC).", "Our DFT code, DD-RSH-CAM single point (40 atoms, 2×2×2 k-mesh): 71 s on 16 vCPUs (AMD EPYC).", "Our DFT code, DD-RSH-CAM's screened stand-in single point with band energies (40 atoms, 2×2×2 k-mesh, bands at 2 k-points): 2.0 min on 16 vCPUs (AMD EPYC).", "Our DFT code, r²SCAN single point (40 atoms, 3×3×3 k-mesh): 11 s on 4 vCPUs (Intel Xeon 6975P-C).", "Our DFT code, HSE06 single point with band energies (40 atoms, 2×2×2 k-mesh, bands at 2 k-points): 1.7 min on 16 vCPUs (AMD EPYC).", "Our DFT code, r²SCAN single point with band energies (40 atoms, 32 k-points, bands at 4 k-points): 79 s on 4 vCPUs (AMD EPYC 7R43).", "Our DFT code, r²SCAN DFPT Γ-point phonons, permittivity and Born charges with their ground state (40 atoms, 3×3×3 k-mesh, further k-points of its own for the field's response): 6 s on one H100 GPU.", "pydefect, finite-size charge corrections, 59 runs: 2 to 8 s each on 4 vCPUs, summing to 2.9 min.", "Its runs, timed or not, include those on the perfect crystal, and the semilocal search for the defect's structures."]}}